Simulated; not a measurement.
{"formula": "Au10Zn2Bi", "space_group": "Fmmm", "property": "Mössbauer parameters", "of": {"nucleus": "197Au"}, "method": {"name": "r²SCAN", "program": "dft", "known_error": "Those of linear gold(I) were 11 to 38% too small, and those of square-planar gold(III) up to 1.9 mm/s off, most of all where the measured one is near zero."}, "notes": ["Spin–orbit coupling is left out, which can move the gradients at and beside Au and Bi. In our tests it moved some heavy elements' by next to nothing, and Bi's in Bi₂Se₃ by over half."], "values": {"sites": {"Au1": {"isomer_shift_mm_per_s": null, "quadrupole_splitting_mm_per_s": -1.89, "Vzz_1e21_V_per_m2": -17.5, "asymmetry": 0.32, "Vzz_axis": "at 24° to its shortest bond (to Au)"}, "Au2": {"isomer_shift_mm_per_s": null, "quadrupole_splitting_mm_per_s": -1.76, "Vzz_1e21_V_per_m2": -16.3, "asymmetry": 0.32, "Vzz_axis": "at 33° to its shortest bond (to Zn)"}, "Au3": {"isomer_shift_mm_per_s": null, "quadrupole_splitting_mm_per_s": -1.22, "Vzz_1e21_V_per_m2": -11.1, "asymmetry": 0.5, "Vzz_axis": "towards a neighbouring Au"}}}, "structure": {"cell": {"a": 5.611, "b": 12.748, "c": 13.426}, "sites": [["Au", "8d", 0.25, 0, 0.25], ["Au", "16m", 0, 0.1122, 0.3958], ["Au", "16m", 0, 0.176, 0.1635], ["Zn", "8e", 0.25, 0.25, 0], ["Bi", "4a", 0, 0, 0]], "relaxed_in": "r²SCAN", "starting_structure": "a calculated one from the Alexandria database"}, "ground_state": {"method": "r²SCAN", "program": "dft", "energy_above_hull_meV_per_atom": 68, "magnetic_order": "none"}, "notes_on_the_results": {"notes": ["The parameters are for atoms at rest. Velocities are for the γ ray of 77.3 keV. The splitting has the sign of eQVzz, for the ground level's tabulated quadrupole moment Q of +547 mb (Stone, IAEA, INDC(NDS)-0833, 2021). A site's number counts its element's sites in the structure's order.", "At Au1 the isomer shift comes out as +0.33 mm/s.", "At Au2 the isomer shift comes out as +0.68 mm/s.", "At Au3 the isomer shift comes out as +0.27 mm/s.", "By Löwdin's projections in the DFT code, Au1's d orbitals hold 9.76 electrons, and dxy + dx²−y² − (dxz + dyz)/2 − dz² is +0.02, with z along the axis of Vzz; Au2's d orbitals hold 9.77 electrons, and dxy + dx²−y² − (dxz + dyz)/2 − dz² is +0.03, with z along the axis of Vzz; Au3's d orbitals hold 9.79 electrons, and dxy + dx²−y² − (dxz + dyz)/2 − dz² is +0.01, with z along the axis of Vzz. These counts move charge from anions to cations, so they compare only between sites with like neighbours, and to about 0.03 electron. A positive imbalance makes Vzz more positive, but uneven p orbitals, which aren't counted, often outweigh it.", "The isomer shift is against a source in Pt, from the density at the nucleus by a straight line that is fitted to the measured shifts of 12 sites. It misses those by nearly a fifth of their range, so the shift isn't given as a value."]}, "run_times": {"this_property": ["r²SCAN single point with electric field gradients (13 atoms, 864 k-points): 4.4 min on 4 vCPUs (Intel Xeon).", "r²SCAN single point with electric field gradients on a coarser k-mesh as a check (13 atoms, 384 k-points): 81 s on 4 vCPUs (Intel Xeon).", "r²SCAN single point (13 atoms, 384 k-points): 28 s on 16 vCPUs (Intel Xeon).", "Together these used 30 vCPU-minutes."]}}